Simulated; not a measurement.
{"material": "A free film of monoclinic (P2₁/c) Hf0.5Zr0.5O2 with (010) faces, 6 layers of cations thick, at its crystal's own lattice, bare", "series": ["A free film of Hf0.5Zr0.5O2, about 1.5 nm thick, at its crystal's own lattice, bare. What changes is the phase and its face.", "A free film of Hf0.5Zr0.5O2 with faces that come from the fluorite cube's {100}, 6 layers of cations thick, at its crystal's own lattice, bare. What changes is the phase and its face.", "A free film of a compound in the phase monoclinic (P2₁/c) with (010) faces, 6 layers of cations thick, at its crystal's own lattice, bare. What changes is the compound.", "A free film of monoclinic (P2₁/c) Hf0.5Zr0.5O2 with (010) faces, at its crystal's own lattice, bare. What changes is the thickness.", "A free film of monoclinic (P2₁/c) Hf0.5Zr0.5O2 with (010) faces, 6 layers of cations thick, bare. What changes is the strain.", "A free film of monoclinic (P2₁/c) Hf0.5Zr0.5O2 with (010) faces, 6 layers of cations thick, at its crystal's own lattice, with both faces ended alike. What changes is the ending.", "A free film of monoclinic (P2₁/c) Hf0.5Zr0.5O2 with (010) faces, 6 layers of cations thick, at its crystal's own lattice, bare. What changes is the cell, in which a larger one allows more reconstructions."], "method": "Plane-wave PAW DFT in VASP 6.6.1, with static nuclei and a 600 eV cutoff, on a neutral periodic film of Zr6Hf6O24 with 14 Å of vacuum and a dipole correction. It was cut from the crystal's r²SCAN+rVV10 structure (indexed on a cell of 5.107, 5.209 and 5.268 Å at 90.0°, 99.2° and 90.0°), with a face of 5.107 × 5.268 Å at 80.8°. Hf and Zr fill alternate planes, which cross the film. Energies are on a 2×2 k-mesh that is shifted off Γ. Levels are on a 2×2 one with Γ, which can miss a band's edge, and so are HSE06's energies, as differences from r²SCAN+rVV10's. One-shot HSE06 is HSE06's energy and levels on r²SCAN+rVV10's orbitals, without self-consistency. There is no vibrational energy, substrate or electrode. The learned potential PET-MAD, with an electrostatic term of ours, relaxed 354 arrangements of a face on 1 cut between the layers of cations, with the inside held, and then 10 whole films. It also relaxed 19 starts made from the forms that like films take at another thickness or strain, in a smaller cell or in a like compound, or from its own with Hf and Zr exchanged. With steps from PET-MAD, r²SCAN+rVV10 relaxed 1 structure. No larger cell was searched, and no other phase unless this film or a like one fell into it. Every atom was free, with no symmetry. The other functionals' values are single points on that structure and on its crystal's. By our own marks, a film keeps its phase if at most a twentieth of its middle layers' bonds break, as few are new, and as vectors they lie within 0.42 Å of the crystal's on average. A bond that moves by over 1.2 Å counts as broken.", "known_errors": ["r²SCAN+rVV10's bare surface energies, as means over Wulff shapes, against 17 measured on oxides, nearly all by calorimetry on powders: 28% off on average (our mark is 25%), and 7 are too large in size; the changes between them are 79% off (mark 50%), and 37 of 49 go the right way. This missed our marks. The measurements disagree too: monoclinic ZrO2 has 3.45 J/m² by its heat of solution (Radha et al., 2009), and 1.93 by that of adsorbing water (Drazin and Castro, 2015).", "r²SCAN+rVV10's shifts of the outer atoms, against 18 from diffraction on TiO2, Al2O3, MgO and ZnO: 64% off on average (our mark is 40%), and 12 are too large in size; 16 of 18 have the right sign. This missed our marks.", "The crystals' ionisation energies in HSE06, one-shot or self-consistent, against 9 from photoemission on oxides and GaN: 7% off on average (our mark is 10%), and 3 are too large in size; the changes between them are 71% off (mark 50%), and 24 of 27 go the right way. This missed our marks.", "A search with twice the effort, from another seed, found a lower form, by over 0.02 J/m², in 0 of 40 bare films that keep their phase. The largest gain was 0.00 J/m², or 0% of their mean surface energy.", "The records give the forms so found, but a film with no such start may have missed as much.", "In PBEsol, Quantum ESPRESSO's energies for each area differ from VASP's by 1.1% on average, in 82 of our bare films.", "On average over the 306 of our bare Hf0.5Zr0.5O2 films that had both, one-shot HSE06 differs from self-consistent HSE06 by 0.2% in the energy for each area, +0.05 eV (+0.6%) in the ionisation energy and +0.13 eV (+2.4%) in the gap."], "thickness_at_the_crystal's_density_nm": 1.56, "r²SCAN+rVV10_phase": "Of the 42 bonds that its middle has as cut, it has broken 2, and it has made 0 new. As vectors they lie 0.29 Å from the crystal's. The coordination there is 6.5. So it keeps its phase.", "energies": {"about": "The film's energy over that of its crystal, for the area of its two faces, so it's their mean.", "surface_energy_J_per_m2": {"r²SCAN+rVV10": 1.688, "r²SCAN": 1.465, "PBEsol": 1.396, "LDA": 1.647, "one-shot HSE06": 1.356, "HSE06": 1.355, "spread_as_percent_of_the_main_value": 20}, "the_compound's_usual_phase": "monoclinic (P2₁/c)", "the_film's_energy_over_that_phase's_crystal_meV_per_cation": {"r²SCAN+rVV10": 466.4, "r²SCAN": 404.7, "PBEsol": 385.7, "LDA": 455.2, "one-shot HSE06": 374.6, "HSE06": 374.4}}, "r²SCAN+rVV10_stress": {"about": "The film's stress beyond its crystal's, as the mean of its two faces. It's positive where a face would shrink, and x is along the cell's first axis.", "surface_stress_N_per_m": {"xx": 0.84, "yy": 4.82, "xy": 0.38}}, "levels_eV": {"the_top's_vacuum_over_the_bottom's": {"r²SCAN+rVV10": -0.02, "r²SCAN": -0.02, "PBEsol": -0.02, "LDA": -0.02, "HSE06": -0.02}, "about_the_edges": "Against the vacuum beside each face. The film's own edges are its last filled and first empty levels, wherever in the film they lie. The crystal's edges are those of the bulk, placed by the mean potential at the middle layers' cations, so they leave out surface states and confinement.", "the_film's_own_edges": {"r²SCAN+rVV10": {"top": {"ionisation_energy": 8.24, "electron_affinity": 4.12}, "bottom": {"ionisation_energy": 8.26, "electron_affinity": 4.14}, "gap": 4.12}, "one-shot HSE06": {"top": {"ionisation_energy": 8.99, "electron_affinity": 3.66}, "bottom": {"ionisation_energy": 9.01, "electron_affinity": 3.68}, "gap": 5.33}, "HSE06": {"top": {"ionisation_energy": 9.0, "electron_affinity": 3.76}, "bottom": {"ionisation_energy": 9.02, "electron_affinity": 3.78}, "gap": 5.24}}, "the_crystal's_edges": {"r²SCAN+rVV10": {"top": {"ionisation_energy": 8.15, "electron_affinity": 3.89}, "bottom": {"ionisation_energy": 8.17, "electron_affinity": 3.91}, "gap": 4.27}, "one-shot HSE06": {"top": {"ionisation_energy": 8.88, "electron_affinity": 3.44}, "bottom": {"ionisation_energy": 8.9, "electron_affinity": 3.46}, "gap": 5.45}, "HSE06": {"top": {"ionisation_energy": 8.9, "electron_affinity": 3.55}, "bottom": {"ionisation_energy": 8.92, "electron_affinity": 3.57}, "gap": 5.35}}}, "r²SCAN+rVV10_structure": {"about": "Coordinations are Hoppe's effective ones, with their weighted bond lengths. An anion's charge is Bader's, with its hydrogens'. A face's anions are those down to 1.2 Å under its outer layer of cations.", "space_group_within_0.05_A": "P1", "its_cut_leaves_two_like_faces": true, "the_crystal": {"coordination": 6.7, "bond_A": 2.134, "bader_charge_e": 2.66, "anions": ["4 O on 3 cations at 2.09 Å, -1.31 e", "4 O on 4 cations at 2.20 Å, -1.36 e"]}, "layers_of_cations_from_the_top": {"coordination": [5.3, 6.5, 6.5, 6.6, 6.5, 5.2], "bond_A": [2.086, 2.136, 2.126, 2.127, 2.136, 2.082], "bader_charge_e": [2.62, 2.65, 2.66, 2.66, 2.65, 2.62]}, "spacings_between_them_A": [2.397, 2.654, 2.585, 2.656, 2.394], "their_changes_from_the_crystal's_percent": [-8.0, 1.9, -0.7, 2.0, -8.1], "each_face's_anions_and_any_foreign_ones_inside": {"top": ["2 O on 2 cations at 1.98 Å, -1.24 e", "2 O on 4 cations at 2.23 Å, -1.37 e"], "bottom": ["2 O on 2 cations at 1.98 Å, -1.24 e", "2 O on 4 cations at 2.23 Å, -1.37 e"]}, "cell_A": [[5.107, 0.0, 0.0], [0.842, 5.201, 0.0], [0.0, 0.0, 28.8]], "fractional_positions": {"O": "0.4939 0.5112 0.7568; 0.0032 0.0056 0.7565; 0.9971 0.5136 0.6929; 0.5007 0.0029 0.6918; 0.5065 0.5050 0.6668; 0.9953 0.0227 0.6650; 0.0949 0.6223 0.6048; 0.5383 0.0293 0.5975; 0.6060 0.5484 0.5805; 0.0635 0.1525 0.5772; 0.9360 0.8555 0.5152; 0.4439 0.0396 0.5031; 0.4432 0.5445 0.4972; 0.9315 0.3591 0.4840; 0.0570 0.6517 0.4214; 0.6143 0.0534 0.4210; 0.5366 0.5371 0.4025; 0.1044 0.1154 0.3941; 0.9949 0.5221 0.3345; 0.5146 0.9947 0.3338; 0.4985 0.5050 0.3081; 0.0040 0.0019 0.3067; 0.5036 0.0038 0.2432; 0.9979 0.5008 0.2432", "Zr": "0.7477 0.2569 0.7213; 0.2426 0.2673 0.6361; 0.7273 0.2381 0.5373; 0.2828 0.3089 0.4475; 0.7509 0.2452 0.3630; 0.2526 0.2541 0.2787", "Hf": "0.2501 0.7592 0.7190; 0.7477 0.7474 0.6378; 0.2836 0.8069 0.5523; 0.7278 0.7378 0.4626; 0.2431 0.7625 0.3627; 0.7510 0.7515 0.2806"}}, "run_times": ["a crystal's r²SCAN+rVV10 relaxation in VASP, with steps from PET-MAD, 5 runs (12 to 24 atoms): 246 to 776 s each on 16 vCPUs (AMD EPYC, Intel Xeon).", "a search of the faces with the learned potential PET-MAD, 2 runs (36 atoms): 128 to 451 s each on 16 vCPUs (AMD EPYC, Intel Xeon).", "a film's r²SCAN+rVV10 relaxation in VASP, with steps from PET-MAD (36 atoms): 516 s on 16 vCPUs (AMD EPYC).", "relaxations with the learned potential PET-MAD, 2 runs (36 atoms): 21 to 29 s each on 8 vCPUs (AMD EPYC, Intel Xeon).", "a film's single points in VASP, in r²SCAN+rVV10, r²SCAN, PBEsol and the LDA, with Bader's charges by critic2 (36 atoms): 613 s on 16 vCPUs (Intel Xeon).", "a film's one-shot HSE06 single point in VASP, after one in r²SCAN+rVV10 (36 atoms): 365 s on 16 vCPUs (AMD EPYC).", "a film's HSE06 single point in VASP, after one in r²SCAN+rVV10 (36 atoms): 1,974 s on 32 vCPUs (AMD EPYC).", "a crystal's single points in VASP, in r²SCAN+rVV10, r²SCAN, PBEsol and the LDA, with Bader's charges by critic2 (12 atoms): 145 s on 8 vCPUs (Intel Xeon).", "a crystal's one-shot HSE06 single point in VASP, after one in r²SCAN+rVV10, 2 runs (12 atoms): 94 to 210 s each on 8 vCPUs (AMD EPYC, Intel Xeon).", "a crystal's HSE06 single point in VASP, after one in r²SCAN+rVV10 (12 atoms): 1,157 s on 16 vCPUs (AMD EPYC).", "a crystal's single points in VASP, in r²SCAN+rVV10, r²SCAN, PBEsol and the LDA, with Bader's charges by critic2 (12 atoms): 322 s on 16 vCPUs (AMD EPYC).", "a crystal's HSE06 single point in VASP, after one in r²SCAN+rVV10 (12 atoms): 929 s on 32 vCPUs (AMD EPYC)."]}